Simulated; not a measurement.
{"formula": "C6H4F3N", "space_group": "P2_12_12_1", "property": "Bader charges", "method": {"name": "r²SCAN+rVV10, with Bader's analysis of the density", "program": "our DFT code", "known_error": "In our tests on over 100 crystals, our DFT code's and VASP's mean charges of an element differed by 0.01 e in the median, and by about 0.3 e at most, in perchlorates, where our DFT code's match a calculation with all the electrons."}, "notes": ["Sites are numbered by element in the order of the structure's list, and are given only where an element's atoms differ by 0.05 e or more.", "A Bader charge is not an oxidation state: in a salt it's usually smaller, and in an alloy it also counts how the atoms share the space.", "Our own script averages the atoms' charges, and gives any maximum of the density on a bond between two like atoms of a non-metal or metalloid to those atoms.", "The remaining notes are on the crystal's structure and ground state.", "In a crystal of molecules, the gap in r²SCAN+rVV10 was typically 35 to 45% narrower than by G₀W₀ in our tests."], "values": {"mean_charges_e": {"C": 0.36, "H": 0.29, "N": -1.23, "F": -0.69}, "charges_of_unlike_sites_e": {"C1": 0.52, "C2": 0.07, "C3": 0.52, "C4": 0.06, "C5": 0.49, "C6": 0.49, "H1": 0.12, "H2": 0.44, "H3": 0.12, "H4": 0.46}, "mean_basin_volumes_Å3": {"C": 9.3, "H": 4.9, "N": 15.9, "F": 15.7}}, "structure": {"cell": {"a": 3.754, "b": 6.045, "c": 24.662}, "sites": [["C", "4a", 0.0383, 0.2233, 0.1207], ["C", "4a", 0.1158, 0.1551, 0.6553], ["C", "4a", 0.1134, 0.0619, 0.0819], ["C", "4a", 0.1295, 0.2059, 0.1747], ["C", "4a", 0.2104, 0.124, 0.6018], ["C", "4a", 0.1981, -0.0147, 0.6908], ["H", "4a", -0.0238, 0.3025, 0.6682], ["H", "4a", 0.0064, 0.9437, 0.007], ["H", "4a", 0.064, 0.3356, 0.2032], ["H", "4a", 0.1662, 0.6961, 0.4812], ["N", "4a", 0.0331, 0.0872, 0.0275], ["F", "4a", 0.1379, 0.9045, 0.3966], ["F", "4a", 0.1285, 0.2824, 0.565], ["F", "4a", 0.1022, 0.006, 0.7434]], "relaxed_in": "r²SCAN+rVV10", "starting_structure": "a measured one from the Crystallography Open Database"}, "ground_state": {"method": "r²SCAN+rVV10", "program": "our DFT code", "energy_above_hull_meV_per_atom": 311, "magnetic_order": "none"}, "notes_on_the_results": {"notes": ["The remaining notes are on the crystal's structure and ground state.", "Its volume ends 7% smaller than in the measured structure from which it began. The calculation leaves out thermal and zero-point expansion."]}, "run_times": {"this_property": ["Our DFT code, r²SCAN+rVV10 single point with Bader charges (56 atoms, 70 k-points): 46 s on 16 vCPUs (Intel Xeon)."]}}